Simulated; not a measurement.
{"material": "amorphous Si₇₅Zr₂₅ oxide", "nominal_atomic_percent": {"O": 66.67, "Si": 25.0, "Zr": 8.33}, "how_its_cells_were_made": "The learned potential PET-MAD-S 1.6 cooled 6 melts of about 100 atoms (starting temperature 4200 to 4500 K) at 92 to 99 K/ps, with its pressure corrected to DFT's, to 45% of their starting temperature, and then to 300 K in a few ps. VASP, in r²SCAN+rVV10 without spin, then relaxed each glass's atoms and volume at 0 K. Springs kept the hot anions from pairing. So fast a quench leaves more disorder than a real glass has, and the composition may really crystallise or unmix.", "cell": "Number 2 of 6. One cell's values scatter about the glass's.", "atoms_in_the_cell": {"O": 68, "Si": 25, "Zr": 9}, "structure": {"method": "A learned potential's quench, last relaxed in r²SCAN+rVV10 by our DFT code.", "cubic_cell_side_angstrom": 11.501, "positions_angstrom": {"O": [[1.54, 9.62, 3.3], [1.99, 10.54, 5.7], [3.65, 5.69, 3.18], [0.49, 10.93, 7.71], [6.97, 0.25, 9.25], [7.92, 7.11, 8.67], [4.29, 4.11, 10.87], [9.37, 6.63, 6.66], [7.72, 8.47, 1.98], [7.14, 5.14, 6.97], [9.51, 9.31, 0.25], [10.35, 6.88, 0.9], [2.66, 2.04, 0.24], [3.15, 11.3, 7.98], [9.74, 4.93, 9.17], [7.08, 10.06, 7.24], [4.99, 7.95, 3.35], [6.47, 9.63, 4.67], [3.64, 2.03, 6.91], [8.63, 1.86, 4.96], [9.31, 2.68, 2.62], [8.66, 0.62, 7.23], [5.51, 3.9, 8.64], [2.57, 6.6, 6.3], [0.57, 5.91, 7.9], [10.58, 4.36, 1.19], [6.69, 2.86, 3.56], [9.1, 10.25, 8.96], [11.31, 1.86, 0.9], [0.24, 11.2, 10.46], [2.85, 7.94, 1.73], [8.97, 9.15, 5.62], [5.2, 0.21, 1.89], [5.1, 6.59, 1.24], [3.16, 3.43, 4.48], [0.41, 3.2, 3.1], [0.4, 5.3, 5.32], [10.65, 2.47, 9.57], [9.43, 3.12, 7.25], [6.99, 7.61, 6.2], [11.06, 8.04, 10.15], [8.02, 2.98, 9.45], [6.07, 5.96, 10.16], [6.88, 2.53, 6.83], [6.65, 1.7, 0.36], [7.19, 8.25, 10.92], [0.95, 6.26, 3.04], [4.91, 4.11, 6.03], [3.99, 10.25, 4.04], [0.54, 8.89, 0.96], [7.25, 10.65, 0.55], [2.15, 4.1, 6.83], [2.41, 0.62, 3.47], [8.19, 5.53, 1.41], [7.7, 0.66, 2.66], [5.43, 8.09, 8.77], [11.04, 7.73, 4.89], [4.53, 1.53, 9.39], [3.76, 5.91, 8.79], [10.77, 8.44, 7.52], [1.95, 1.91, 9.06], [4.16, 3.15, 1.95], [9.94, 5.87, 3.36], [6.35, 5.57, 3.73], [2.21, 8.95, 7.95], [2.6, 10.54, 1.09], [2.17, 4.52, 1.0], [4.46, 8.52, 5.97]], "Si": [[1.43, 5.53, 6.59], [10.08, 8.1, 6.11], [8.08, 2.03, 3.44], [4.94, 9.07, 4.55], [3.35, 3.52, 0.55], [6.72, 0.44, 1.38], [9.48, 3.34, 8.9], [4.8, 5.07, 9.64], [3.29, 1.36, 8.39], [10.75, 8.28, 0.27], [2.43, 10.66, 4.18], [8.44, 2.05, 6.54], [7.36, 9.18, 5.93], [6.13, 3.91, 7.14], [3.36, 3.37, 6.09], [7.91, 9.2, 0.56], [1.88, 9.25, 1.75], [7.78, 6.58, 7.12], [1.98, 10.43, 7.31], [11.31, 6.3, 4.15], [9.76, 5.62, 1.72], [6.57, 7.43, 9.67], [7.94, 11.05, 8.19], [10.78, 2.92, 1.97], [4.02, 7.05, 2.36]], "Zr": [[10.5, 6.63, 8.7], [1.89, 4.5, 2.98], [3.71, 7.68, 7.62], [11.02, 10.0, 9.1], [6.38, 1.96, 9.94], [5.14, 4.07, 3.67], [3.35, 0.74, 1.74], [0.62, 1.6, 10.56], [6.83, 6.71, 2.19]]}}, "density": {"method": "The volume that VASP's r²SCAN+rVV10 gave after the learned potential's quench.", "known_error": "It was 4% from the measured density (root mean square) in 45 oxide glasses and dense films.", "g_per_cm3": 2.85}, "thermal_conductivity": {"method": "Calculated by the harmonic theory of Allen and Feldman, in r²SCAN+rVV10 without spin, by our plane-wave PAW DFT code. That relaxed the cell's atoms again at its volume, to 0.003 eV/Å, and found its force constants by perturbation theory, at 500 eV and Γ. They were interpolated to 4×4×4 wavevectors, with the long-ranged forces of the Born charges. A mode's diffusivity sums its couplings to the others by the heat flux, and we gave that sum's delta function a Gaussian's standard deviation of 1.4 meV, which is four spacings of the lower half of the modes. The modes have Bose–Einstein statistics, and the structure is frozen at every temperature. Anharmonicity, the long free paths of sound waves, any electrons' heat and a film's interfaces are left out.", "known_error": "It usually reads low, and it failed its check on films. For about 55 bulk oxide glasses at room temperature, it gave a median 0.8 of the measured value, and 0.65 to 1.1 for eight in ten. About a quarter of those were measured as diffusivities, which we multiplied by our own heat capacities. For 19 oxide and nitride films the median was 0.8 too, but that range was 0.5 to 1.6, and it predicted the changes between one laboratory's films no better than assuming none. In–Zn and In–Ga–Zn oxides read 0.45 to 0.75, and no oxide of Hf or Zr could be checked. Other temperatures are nearly unchecked, and the cold values can be much lower still, as Si₃N₄'s was at 100 K.", "at_300_k_w_per_m_k": 0.686, "along_x_y_and_z_at_300_k_w_per_m_k": [0.737, 0.663, 0.657], "by_temperature_w_per_m_k": {"100 K": 0.38, "150 K": 0.501, "200 K": 0.582, "250 K": 0.641, "300 K": 0.686, "400 K": 0.75, "500 K": 0.792, "600 K": 0.82}}, "dielectric_response": {"method": "Perturbation theory in r²SCAN+rVV10 by our DFT code, on a shifted 2×2×2 mesh, with the ions' part from the harmonic modes at Γ. One soft mode can dominate that part in a cell.", "known_error": "These weren't themselves checked against measurements. In 356 oxide cells both constants were a median 2% above those of a method in VASP, whose static constant erred by about 25% against measured oxides. That one was 1.6 to 1.8 times too high for five of nine films with much La or Zr, and only 0.4 to 0.6 of the four highest measured constants, those of Nb₂O₅, SrTa₂O₆, LaLuO₃ and a bismuth borate.", "electronic_dielectric_constant": 2.57, "static_dielectric_constant": 6.2, "mean_born_charges_e": {"O": -1.82, "Si": 3.4, "Zr": 4.32}}, "run_times": ["r²SCAN+rVV10 relaxation, perturbation theory with a field and Allen–Feldman sums in our DFT code (102 atoms): 550 s on 16 vCPUs (AMD EPYC)."]}